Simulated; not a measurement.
{"formula": "InSe3", "space_group": "P1", "property": "Pockels effect", "method": {"name": "r²SCAN perturbation theory for χ⁽²⁾, the Raman tensors and the Born charges, and r²SCAN+rVV10 finite displacements for the vibrations at Γ, in a clamped cell at 0 K and at low optical frequency", "program": "The DFT code, with our own scripts for combining those by Veithen, Gonze and Ghosez's formula", "known_error": "In our tests on three crystals whose gaps in r²SCAN are under 1.5 eV, CdSe's r was 0.9 times the measured one, GaAs's 1.4 times, and CuCl's had the wrong sign."}, "notes": ["r is in Voigt's notation, with x along a and y in the plane of a and b. Symmetry gives the entries that aren't listed, and all change sign in the inverted crystal.", "Each largest value is over all polarisations of the light and directions of the field. The field's sense, which isn't given, is the one that makes r positive, and its parts' signs follow that.", "A field E changes the refractive index n by −n³rE/2.", "The electrons' and the ions' parts are given for the six largest entries only."], "caution": "The crystal's structure or ground state is in some doubt; see the notes after the results.", "structure": {"cell": {"a": 4.102, "b": 7.622, "c": 8.078, "alpha": 67.22, "beta": 84, "gamma": 81}, "sites": [["In", "1a", 0, 0, 0], ["In", "1a", 0.4339, 0.4613, 0.7293], ["Se", "1a", 0.2597, 0.8247, 0.5396], ["Se", "1a", 0.4144, 0.5359, 0.2465], ["Se", "1a", 0.4706, 0.2672, 0.5252], ["Se", "1a", 0.5559, 0.9015, 0.8641], ["Se", "1a", 0.9059, 0.3609, 0.9621], ["Se", "1a", 0.9793, 0.7258, 0.347]], "relaxed_in": "r²SCAN+rVV10", "starting_structure": "a calculated one from the Alexandria database"}, "values": {"largest_r_pm_per_V": 14.3, "largest_n3r_pm_per_V": 342, "largest_n3r_over_the_permittivity_along_the_field_pm_per_V": 25.8, "of_the_largest_r": {"light_polarised": "at θ = 85° from z and φ = −172° from x", "field": "at θ = 82° from z and φ = −175° from x", "electrons_part_pm_per_V": 6.52, "ions_part_pm_per_V": 7.77, "clamped_permittivity_along_the_field": 14.4, "vibrations_that_give_most": [{"frequency_cm-1": 126, "part_pm_per_V": 2.32, "kinetic_energy": "96% on Se"}, {"frequency_cm-1": 223, "part_pm_per_V": 1.54, "kinetic_energy": "82% on Se and 18% on In"}, {"frequency_cm-1": 49, "part_pm_per_V": 1.21, "kinetic_energy": "65% on Se and 35% on In"}]}, "of_the_largest_n3r_over_the_permittivity": {"light_polarised": "at θ = 81° from z and φ = 28° from x", "field": "at θ = 62° from z and φ = 133° from x", "refractive_index": 2.907, "r_pm_per_V": 10.9, "electrons_part_pm_per_V": 5.29, "ions_part_pm_per_V": 5.58, "clamped_permittivity_along_the_field": 10.4, "vibrations_that_give_most": [{"frequency_cm-1": 49, "part_pm_per_V": 1.63, "kinetic_energy": "65% on Se and 35% on In"}, {"frequency_cm-1": 207, "part_pm_per_V": 1.11, "kinetic_energy": "82% on Se and 18% on In"}]}, "r_pm_per_V": {"r11": 13.6, "r22": -6.19, "r33": -5.32, "r62": -4.08, "r42": -3.44, "r43": 3.42, "r32": 3.23, "r21": -3.19, "r23": -2.93, "r53": -2.92, "r61": 2.4, "r13": -2.22, "r12": 1.93, "r52": -1.92, "r41": -1.86, "r31": -1.86, "r51": -1.36, "r63": -1.01}, "electrons_parts_pm_per_V": {"r11": 6.26, "r22": -5.73, "r33": -1.44, "r62": -2.7, "r42": -0.15, "r43": 1.01}, "ions_parts_pm_per_V": {"r11": 7.33, "r22": -0.46, "r33": -3.89, "r62": -1.38, "r42": -3.29, "r43": 2.41}, "refractive_indices_for_light_polarised": {"at θ = 63° from z and φ = 119° from x": 2.73, "at θ = 82° from z and φ = −147° from x": 2.889, "at θ = 28° from z and φ = −42° from x": 3.132}}, "ground_state": {"method": "r²SCAN+rVV10", "program": "dft", "energy_above_hull_meV_per_atom": 85, "magnetic_order": "none"}, "notes_on_the_results": {"notes": ["The electrons' response keeps r²SCAN's own gap, which is about 1.0 eV on its k-mesh, though a mesh can miss the band edges. The cell is clamped, as above its acoustic resonances, so the part that a piezoelectric strain adds is left out.", "The product n³r is largest for about the same light and field as r.", "The remaining notes are on the crystal's structure and ground state.", "Another structure of this formula, one from Alexandria in space group P1 too but with its atoms arranged differently, lies 22 meV per atom below the crystal.", "At its size, the gap in r²SCAN+rVV10 is typically 20 to 40% too narrow, by our tests, and can be under half the real one."]}, "run_times": {"this_property": ["r²SCAN DFPT Raman tensors and χ⁽²⁾ with their ground state (8 atoms, 54 k-points, 432-point k-mesh for the density and further k-points of its own for the field's response): 20 min on 16 vCPUs (AMD EPYC).", "r²SCAN+rVV10 finite-difference Γ-point phonons with their ground state (8 atoms, 96 k-points): 3.4 min on 16 vCPUs (AMD EPYC).", "r²SCAN DFPT permittivity and Born charges with their ground state (8 atoms, 96 k-points, further k-points of its own for the field's response): 89 s on 16 vCPUs (AMD EPYC).", "Together these used 6.7 vCPU-hours."]}}